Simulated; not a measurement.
{"formula": "Mo3Ge", "space_group": "Pm-3n", "property": "barrier to an atom's migration", "of": {"atom": "Mo", "mechanism": "interstitial", "path": "the easiest"}, "method": {"name": "r²SCAN in a supercell, on paths from nudged elastic bands in the learned potential PET-MAD", "program": "The DFT code, with UPET 0.3.1 and ASE 3.30 for the paths"}, "notes": ["The barrier is the least energy, above the lowest form of one isolated interstitial, at which the hops that were found join into an endless path. The energy to make the interstitial, its binding to other defects, and zero-point motion are left out.", "The supercell has 64 atoms and repeats every 9.9 Å, with the crystal's lattice held. The interstitial is neutral, since the crystal is a metal.", "The potential's own figures and the hops' lengths come from structures that the learned potential PET-MAD relaxed and DFT didn't. The potential was trained on r²SCAN.", "The search follows a limited number of forms and hops, and can miss a lower path.", "Fixed settings of the search for hops, unless a run says otherwise: BFGS relaxes the defect's forms to 0.015 eV/Å or for 150 steps, whichever comes first. Each hop is first relaxed halfway along, in up to 5 of the roomiest ways past the atoms in between. Only hops that may bear on a barrier, and a few more, get a band, by one of those ways. Another way gets one only if its middle lies below that band's top, so a lower way can be missed. A band starts with 5 to 9 images between its ends, and has springs of 1 eV/Å² and the improved tangent. FIRE moves it to 0.3 eV/Å or for 25 steps, and then, with its top image climbing and looser limits for the others, to 0.04 eV/Å or for 80 steps. A band that passes a resting place is split there. A top image that hasn't settled is then moved on its own, by BFGS. A hop is given up if its ends relax to other places, if over 0.12 eV/Å is left on its top image, or if an atom jumps over 2.2 Å between images. In a larger cell BFGS relaxes each form and saddle to 0.01 eV/Å or for 110 steps, with a saddle kept from moving along its band. Any band still running 120 minutes into the search is stopped, and so is any relaxation at 180 minutes.", "Fixed settings of DFT's correction of a hop: it takes up to 10 quasi-Newton steps, which start from the potential's force constants and move no atom over 0.2 Å. They end once the next is predicted to change the energy by under 0.02 eV, or 0.06 after the last that is allowed, and that change is added. A saddle whose first forces reach 0.15 eV/Å (rms) is also tested by a step off it, if any step is left."], "caution": "Some of these results are doubtful; see the notes after them.", "structure": {"cell": {"a": 4.934}, "sites": [["Mo", "6c", 0.25, 0, 0.5], ["Ge", "2a", 0, 0, 0]], "relaxed_in": "r²SCAN", "starting_structure": "a calculated one from the Materials Project"}, "values": {"barrier_eV": 0.56, "path_crosses_the_crystal": "in all three directions", "hops_calculated_in_DFT": [{"between": "two like interstitial sites", "atoms_move_by_Å": [1.78, 1.77], "saddle_above_the_lowest_form_eV": 0.56}], "neighbours_of_the_atom_that_moves_farthest": {"at_the_limiting_saddle": "3 Mo at 2.17 to 2.48 Å and 2 Ge at 2.38 to 2.54 Å", "nearest_other_atom_there": "Mo at 2.69 Å"}, "by_the_learned_potential_alone": {"barrier_without_size_correction_eV": 0.55, "energies_along_the_limiting_hop_without_size_correction_eV": [0.0, 0.08, 0.26, 0.55, 0.49, 0.17, 0.01], "limiting_hop_bows_by_Å": 0.4}}, "ground_state": {"method": "r²SCAN", "program": "dft", "energy_above_hull_meV_per_atom": 0, "magnetic_order": "none"}, "notes_on_the_results": {"notes": ["As the potential relaxes it in this supercell, without DFT, the interstitial is at (0.22, 0.22, 0.22), with 2 Ge at 2.33 to 2.56 Å and 3 Mo at 2.33 Å.", "As the potential relaxes it, the interstitial has equivalent places 0.6 Å apart, which the search counts as one. No saddle was sought for the step between them, so if the path needs that step, the barrier may be higher.", "The barrier isn't corrected for the strain between the defect and its periodic copies, which is often worth 0.1 eV. The potential's correction, from a cell of 256 atoms (17.1 Å), wasn't applied, since not every form and saddle could be followed into that cell.", "On the potential's interstitial and saddle, r²SCAN found forces of 0.24 eV/Å (rms). Relaxing them in r²SCAN moved atoms by up to 0.05 Å. That took 1 step for the interstitial and 1 step for the saddle.", "Of 4 candidate hops, the potential has a finished band for 1. Those with no finished band include one of 2.12 Å along ⟨100⟩, whose roughly relaxed middle lies at 1.29 eV.", "In the supercell the potential has 0.55 eV for the saddle that limits its own easiest path, and on the same structures, with no atom moved, a second potential, PET-OMat, has 0.40 eV."]}, "run_times": {"this_property": ["The learned potential PET-MAD, relaxations and nudged elastic bands for an interstitial's hops, then single points of the smaller cell in PET-OMat (65 atoms, at least 1 path, minima and saddles relaxed again with 257 atoms): 10 min on 16 vCPUs (AMD EPYC).", "The learned potential PET-MAD, finite-difference Hessian to precondition DFT's steps, 2 runs (65 atoms): 57 to 87 s each on 4 vCPUs (AMD EPYC).", "r²SCAN single point, 5 runs (65 atoms, 54 k-points): 56 s to 2.0 min each on 16 vCPUs (AMD EPYC), summing to 6.9 min.", "Together these used 4.7 vCPU-hours."]}}